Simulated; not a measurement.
{"formula": "MgNiRuP2", "space_group": "I-4m2", "property": "relaxed structure and formation energy", "method": {"name": "r²SCAN", "program": "dft", "known_error": "On magnetic metals in our tests, it missed measured formation enthalpies by 0.08 eV per atom and volumes by 2% on average. Its competing phases and elements may have used any of our builds. Put on one zero, their energies agreed within 0.13 meV per atom in nine of ten, but about one magnetic run in fifty ended in another state."}, "notes": ["A learned potential took the relaxation's first steps, and DFT finished it. No distortion of lower symmetry was looked for, except any that an order of spins or orbitals brings, so the crystal may be unstable against one.", "The hull is built from a list of measured and predicted phases of these elements, in the same method. Most of those were relaxed by a learned potential and then loosely by DFT, which in a few left the potential's cell as it was.", "In our tests the cohesive energies of 22 transition metals missed by 0.4 eV per atom on average, and a compound carries its elements' errors in proportion.", "The states at the Fermi level are averaged over about 0.1 eV.", "Our list of phases has no other structure of this formula, so none was compared."], "caution": "Some of these results are doubtful; see the notes after them.", "structure": {"cell": {"a": 3.887, "c": 9.207}, "sites": [["Mg", "2a", 0, 0, 0], ["Ni", "2c", 0, 0.5, 0.25], ["Ru", "2d", 0, 0.5, 0.75], ["P", "4e", 0, 0, 0.3818]], "relaxed_in": "r²SCAN", "before_relaxation": {"source": "a calculated one from the Open Quantum Materials Database", "space_group": "I-4m2", "cell": {"a": 3.935, "c": 9.175}, "sites": [["Mg", "2a", 0, 0, 0], ["Ni", "2c", 0, 0.5, 0.25], ["Ru", "2d", 0, 0.5, 0.75], ["P", "4e", 0, 0, 0.3814]]}}, "values": {"formation_energy_eV_per_atom": -0.606, "energy_above_hull_meV_per_atom": 77, "cohesive_energy_eV_per_atom": 4.49, "band_gap_eV": 0.0, "states_at_fermi_level_per_eV_per_atom": 0.42, "unenhanced_sommerfeld_coefficient_mJ_per_K2_per_mol_of_atoms": 0.99, "density_g_per_cm3": 5.87, "volume_Å3_per_atom": 13.91, "magnetic_order": "antiferromagnetic", "kind_of_order_is_decided_in_this_method": false, "net_moment_μB_per_formula_unit": 0.0, "dimensions_of_bonding": 3, "is_polar": false, "nearest_neighbours_Å": {"P–P": 2.18, "Ni–P": 2.29, "Ru–P": 2.29, "Mg–P": 2.96}, "neighbours": {"Mg": "8 P at 2.96 Å [2 more P at 3.52 Å]", "Ni": "4 P at 2.29 Å and 4 Ru at 2.75 Å [NiP₄ tetrahedron, angles 106 to 116°]", "Ru": "4 P at 2.29 Å and 4 Ni at 2.75 Å [RuP₄ tetrahedron, angles 106 to 116°]", "P": "1 P at 2.18 Å, 2 Ni at 2.29 Å, 2 Ru at 2.29 Å and 4 Mg at 2.96 Å"}, "shortest_distances_of_other_pairs_Å": {"Mg–Ni": 3.01, "Mg–Ru": 3.01, "Mg–Mg": 3.89, "Ni–Ni": 3.89, "Ru–Ru": 3.89}, "lowest_mixture_of_other_formulas": [{"formula": "MgRu2P2", "space_group": "I4/mmm", "share_of_atoms": 0.417, "formation_energy_eV_per_atom": -0.723, "structure_is_by_analogy": true}, {"formula": "MgNi3P2", "space_group": "C2/m", "share_of_atoms": 0.4, "formation_energy_eV_per_atom": -0.61, "structure_is_from": "Alexandria"}, {"formula": "RuP2", "space_group": "Pnnm", "share_of_atoms": 0.1, "formation_energy_eV_per_atom": -0.69, "structure_is_from": "the Materials Project"}, {"formula": "Mg3P2", "space_group": "Ia-3", "share_of_atoms": 0.083, "formation_energy_eV_per_atom": -0.824, "structure_is_from": "the Materials Project"}], "energy_above_that_mixture_meV_per_atom": 77}, "notes_on_the_results": {"notes": ["Through its 8 P, Mg shares faces with 4 Mg, edges with 4 Mg, 4 Ni and 4 Ru, and corners with 8 Ni and 8 Ru. Through its 4 P, Ni shares edges with 4 Mg and 4 Ru, and corners with 8 Mg and 4 Ni (Ni–P–Ni 116°). Through its 4 P, Ru shares edges with 4 Mg and 4 Ni, and corners with 8 Mg and 4 Ru (Ru–P–Ru 116°).", "The formation energy is relative to hcp Mg, ferromagnetic fcc Ni, hcp Ru and black P (measured enthalpies usually start from red P or else from white P, which lies higher).", "The magnetic order is undecided, since the lowest states are too close to rank with confidence. Only some starts reach its moments, and DFT often gives such a metal moments that the real one lacks, so this one's may not be real."]}, "run_times": {"relaxation_and_ground_state": ["The learned potential PET-OMat, first guess at the structure, which DFT may not use (5 atoms): 12 s on 4 vCPUs (AMD EPYC).", "r²SCAN single point, 9 runs: from 6 s (5 atoms, 512 k-points, light settings) to 47 s (10 atoms, 256 k-points, spin-polarised, light settings) on 4 vCPUs (AMD EPYC), summing to 2.4 min.", "r²SCAN single point, 3 runs (spin-polarised): from 12 s (10 atoms, 784 k-points) to 20 s (20 atoms, 128 k-points, light settings) on 16 vCPUs (AMD EPYC), summing to 45 s.", "r²SCAN relaxation (5 atoms, 512 k-points, 5 steps): 12 s on 4 vCPUs (AMD EPYC).", "r²SCAN relaxation (5 atoms, 1,568 k-points, 3 steps): 8 s on 16 vCPUs (AMD EPYC).", "r²SCAN single point with band energies (10 atoms, 784 k-points, bands at 160 k-points, spin-polarised): 23 s on 16 vCPUs (AMD EPYC).", "Together these used 32 vCPU-minutes."]}}